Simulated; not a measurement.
{"formula": "BaSnO3", "space_group": "Pnma", "property": "Bader charges", "method": {"name": "r²SCAN, with Bader's analysis of the density", "program": "our DFT code", "known_error": "In our tests on over 100 crystals, our DFT code's and VASP's mean charges of an element differed by 0.01 e in the median, and by about 0.3 e at most, in perchlorates, where our DFT code's match a calculation with all the electrons."}, "notes": ["A Bader charge is not an oxidation state: in a salt it's usually smaller, and in an alloy it also counts how the atoms share the space.", "Our own script averages the atoms' charges, and gives any maximum of the density on a bond between two like atoms of a non-metal or metalloid to those atoms.", "The values leave out spin–orbit coupling.", "The remaining notes are on the crystal's structure and ground state.", "The gap in r²SCAN is typically 20 to 30% too narrow, by our tests."], "values": {"mean_charges_e": {"Ba": 1.62, "Sn": 2.39, "O": -1.34}, "mean_basin_volumes_Å3": {"Ba": 25.6, "Sn": 12.8, "O": 17.7}}, "structure": {"cell": {"a": 13.733, "b": 4.203, "c": 6.334}, "sites": [["Ba", "4c", 0.1388, 0.25, 0.0874], ["Sn", "4c", 0.4144, 0.25, 0.0698], ["O", "4c", 0.057, 0.25, 0.5278], ["O", "4c", 0.3081, 0.25, 0.869], ["O", "4c", 0.4193, 0.25, 0.3737]], "relaxed_in": "r²SCAN", "starting_structure": "a calculated one from the Alexandria database"}, "ground_state": {"method": "r²SCAN", "program": "our DFT code", "energy_above_hull_meV_per_atom": 174, "magnetic_order": "none"}, "notes_on_the_results": {"notes": ["The remaining notes are on the crystal's structure and ground state.", "The crystal lies 174 meV per atom above another structure of this formula, a measured one (COD 1538370) in space group Pm-3m."]}, "run_times": {"this_property": ["Our DFT code, r²SCAN single point with Bader charges (20 atoms, 112 k-points): 55 s on 4 vCPUs (Intel Xeon)."]}}